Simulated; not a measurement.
{"formula": "CaSeO3", "space_group": "P2_1/c", "property": "spin–orbit splittings at the band edges", "method": {"name": "r²SCAN with spin–orbit coupling", "program": "dft", "known_error": "In our tests on 11 semiconductors with no atom heavier than tellurium, r²SCAN's split-off energies were typically 5% under the measured ones (in Carrier and Wei, arXiv:cond-mat/0403409), while its gaps are usually too narrow, and its spin splittings have had only one test against measurement (Sakano et al., arXiv:1205.3005)."}, "notes": ["The bands, and so the gap, were made self-consistent with spin–orbit coupling, with no atom moved.", "The crystal has an inversion, which with time reversal keeps every level twofold, so no band's spins are split.", "Coordinates of k are in the reciprocal axes of the conventional cell.", "The remaining notes are on the crystal's structure and ground state.", "The gap in r²SCAN is typically 20 to 30% too narrow, by our tests."], "caution": "The crystal's structure or ground state is in some doubt; see the notes after the results.", "values": {"r²SCAN_gap_without_the_coupling_eV": 4.82, "r²SCAN_gap_with_the_coupling_eV": 4.81, "valence_top_at": "zone-boundary point k = (0.5, 0.5, −0.5)", "conduction_bottom_at": "near k = (0, 0.21, 0)", "valence_spin_splitting_meV": 0, "valence_spin_splitting_coefficient_α_eV_Å": 0, "conduction_spin_splitting_meV": 0, "conduction_spin_splitting_coefficient_α_eV_Å": 0}, "structure": {"cell": {"a": 6.399, "b": 6.795, "c": 8.186, "beta": 127.24}, "sites": [["Ca", "4e", 0.1501, 0.1283, 0.3755], ["Se", "4e", 0.3549, 0.6625, 0.5978], ["O", "4e", 0.086, 0.6853, 0.981], ["O", "4e", 0.2109, 0.028, 0.9309], ["O", "4e", 0.397, 0.5841, 0.813]], "relaxed_in": "r²SCAN", "starting_structure": "a calculated one from the Materials Project"}, "ground_state": {"method": "r²SCAN", "program": "dft", "energy_above_hull_meV_per_atom": 0, "magnetic_order": "none"}, "notes_on_the_results": {"notes": ["Without the coupling, neither edge is a threefold level that lies clear of the other bands, so no split-off energy is given.", "The remaining notes are on the crystal's structure and ground state.", "Learned potentials relaxed some other structures of this formula and put them higher, and DFT didn't calculate them, so one may still be lower."]}, "run_times": {"this_property": ["r²SCAN+SOC single point with band energies (20 atoms, 36 k-points, with a search for the band edges): 6.8 min on 16 vCPUs (AMD EPYC)."]}}